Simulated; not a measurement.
{"formula": "Rb2GeAs2", "space_group": "Ibam", "property": "relaxed structure and formation energy", "method": {"name": "r²SCAN+rVV10", "program": "dft"}, "notes": ["A learned potential took the relaxation's first steps, and DFT finished it. No distortion of lower symmetry was looked for, except any that an order of spins or orbitals brings, so the crystal may be unstable against one.", "The hull is built from a list of measured and predicted phases of these elements, in the same method. Most of those were relaxed by a learned potential and then loosely by DFT, which in a few left the potential's cell as it was.", "The formation energy is relative to bcc Rb, diamond Ge and grey As.", "Our list of phases has no other structure of this formula, so none was compared.", "The gap in r²SCAN+rVV10 is typically 20 to 30% too narrow, by our tests."], "structure": {"cell": {"a": 7.242, "b": 13.837, "c": 6.566}, "sites": [["Rb", "8j", 0.1649, 0.3563, 0], ["Ge", "4a", 0, 0, 0.25], ["As", "8j", 0.1669, 0.0995, 0]], "relaxed_in": "r²SCAN+rVV10", "before_relaxation": {"source": "a calculated one from the Alexandria database", "space_group": "Ibam", "cell": {"a": 7.409, "b": 14.067, "c": 6.704}, "sites": [["Rb", "8j", 0.1664, 0.357, 0], ["Ge", "4a", 0, 0, 0.25], ["As", "8j", 0.1637, 0.0997, 0]]}}, "values": {"formation_energy_eV_per_atom": -0.52, "energy_above_hull_meV_per_atom": 0, "cohesive_energy_eV_per_atom": 2.89, "band_gap_eV": 1.15, "gap_is_direct": false, "least_direct_gap_eV": 1.45, "density_g_per_cm3": 3.97, "volume_Å3_per_atom": 32.9, "magnetic_order": "none", "dimensions_of_bonding": 3, "is_polar": false, "nearest_neighbours_Å": {"Ge–As": 2.46, "Rb–Ge": 3.54}, "neighbours": {"Rb": "2 Ge at 3.54 Å, 6 As at 3.55 to 3.69 Å and 2 Rb at 4.06 Å", "Ge": "4 As at 2.46 Å, 2 Ge at 3.28 Å and 4 Rb at 3.54 Å [GeAs₄ tetrahedron, angles 96 to 121°]", "As": "2 Ge at 2.46 Å (84° apart) and 6 Rb at 3.55 to 3.69 Å"}, "lowest_mixture_of_other_formulas": [{"formula": "Rb2Ge3As3", "space_group": "Pnnm", "share_of_atoms": 0.457, "formation_energy_eV_per_atom": -0.391, "structure_is_by_analogy": true}, {"formula": "RbAs", "space_group": "P2_12_12_1", "share_of_atoms": 0.286, "formation_energy_eV_per_atom": -0.577, "structure_is_from": "the Materials Project"}, {"formula": "Rb5GeAs3", "space_group": "Pnma", "share_of_atoms": 0.257, "formation_energy_eV_per_atom": -0.548, "structure_is_by_analogy": true}], "energy_above_that_mixture_meV_per_atom": -36}, "notes_on_the_results": {"notes": ["Through its 4 As, Ge shares edges with 2 Ge. That count leaves out Rb.", "The relaxed crystal is itself among the listed phases, one built by analogy with a form of Rb₂SiAs₂.", "No moments survive from a start with parallel spins.", "The band gap is indirect, from the zone-boundary point k = (0, 1, 0) to a point near k = (0, 0.89, 0.38). The least direct gap lies at the zone-boundary point k = (0, 1, 0). Here k is in the reciprocal axes of the conventional cell."], "on_the_method": {"known_error": "On compounds with a large volume per atom in our tests, it missed measured formation enthalpies by 0.06 eV per atom and volumes by 1.7% on average. Its competing phases and elements may have used any of our builds. Put on one zero, their energies agreed within 0.13 meV per atom in nine of ten, but about one magnetic run in fifty ended in another state."}}, "run_times": {"relaxation_and_ground_state": ["The learned potential PET-MAD, first guess at the structure, which DFT may not use (10 atoms): 16 s on 4 vCPUs (AMD EPYC).", "r²SCAN+rVV10 single point, 2 runs (10 atoms): 18 s (32 k-points, spin-polarised) and 21 s (135 k-points) on 4 vCPUs (Intel Xeon).", "r²SCAN+rVV10 relaxation (10 atoms, 32 k-points, 5 steps): 18 s on 4 vCPUs (Intel Xeon).", "r²SCAN+rVV10 single point with band energies (10 atoms, 32 k-points, bands at 62 k-points): 8 s on 16 vCPUs (Intel Xeon).", "r²SCAN+rVV10 single point with band energies, 2 runs (10 atoms, 32 k-points): 14 s (bands at 11 k-points) and 19 s (bands at 24 k-points) on 4 vCPUs (Intel Xeon).", "Together these used 9.2 vCPU-minutes."]}}